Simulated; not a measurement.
{"fragment": "CH2C(O)CH2O", "formula": "C3H4O2", "face": "Cu(111)", "about": "Part of a network of reactions for the thermal atomic layer deposition of Cu on itself. The slab was cut from the crystal at rev-vdW-DF2's lattice (a = 3.608 Å), and is 6.2 Å thick, with its lowest 50% of atoms held. In rev-vdW-DF2's tests of this slab with Cl, CO and an adatom, a finer k-mesh than the energies' moved an energy of adsorption by up to 0.02 eV (1.4%), a wider cell (where the site was the same) by 0.03 eV (2.2%), and more held layers by 0.04 eV (3.0%), where the percentages are of those energies' mean size.", "method": "Plane-wave PAW DFT. rev-vdW-DF2 made the structures and vibrations, from starts that learned potentials proposed, and r²SCAN+rVV10, optB88-vdW and RPBE are single points on those structures. optB88-vdW is close kin to rev-vdW-DF2, so their agreement shows little, and RPBE has no dispersion, so it binds large fragments too weakly. A star marks what is adsorbed. Each fragment is alone in its cell on a clean face, where a film that grows is crowded and rough. Energies are electronic, with no zero-point energy unless they say so. The slab is Cu64, with its lowest 32 atoms held, in a cell of 0.90 nm² by 22.5 Å, with a dipole correction. Its k-mesh is 2×2 shifted for structures and 4×4 shifted for energies, which are extrapolated from a Gaussian smearing of 0.2 eV. Each energy had a search for lower electronic states. rev-vdW-DF2's also tested for a magnet, and the other methods have spin only where it found one. Free molecules and solids were relaxed in rev-vdW-DF2 too, in cells and meshes of their own, and each method has one cutoff for them and the slab. Atoms count as bonded within 1.22 times the sum of their covalent radii plus 0.1 Å, and hollows of different stacking aren't told apart. Wavenumbers are with the slab held still, so by the reduced mass the stretch of a bond to one of its atoms is too low, by up to about half where that atom is much the lighter.", "search": "The learned potential PET-MAD relaxed 112 starts, which were made by docking it at random sites. It then tried 96 changes to the lowest. Another learned potential relaxed 144 more starts. DFT relaxed 5 of the proposed structures.", "known_errors": ["Against 9 binding energies of H, O and small molecules on Ru, Rh and Ir, derived from measurements, the mean absolute error was 0.33 eV (29% of the mean size) in rev-vdW-DF2, 0.49 (43%) in r²SCAN+rVV10, 0.33 (29%) in optB88-vdW and 0.29 (25%) in RPBE. In rev-vdW-DF2, all of them were too strong. RPBE's error is mostly that of NH₃ and two alkanes, which it binds too weakly or not at all. In rev-vdW-DF2, 7 differences between them of over 0.2 eV (0.61 on average) were 25% off, and 100% had the right sign. So rev-vdW-DF2 missed our pass mark (0.2 eV and 25%, with differences under 50% off and 85% right in sign). Trends between faces are barely tested. No measured case had a halogen, a precursor or a large ligand, or was on Mo or a compound.", "A random 75 early fragments were searched again, about three times as hard and from another seed. In rev-vdW-DF2 that found a state over 0.1 eV lower (3% of a mean formation energy) in 6 of them, by at most 0.8 eV. The larger ones among them had had about 50 to 65 starts on PET-MAD, where later ones have 112."], "first_starts_that_became_something_else_on_PET-MAD": {"CH2C(O)CHO* + H*": 8, "cyclo[C(CH2)(O)CH2O]*": 2}, "formation_energy_eV": {"reaction": "3 CH4(g) + 2 H2O(g) → CH2C(O)CH2O* + 6 H2(g)", "rev-vdW-DF2": 4.02, "r²SCAN+rVV10": 3.98, "optB88-vdW": 3.85, "RPBE": 5.88, "range": "2.03 eV, 46% of their mean size (0.17 eV without RPBE)", "signs": "agree"}, "in_rev-vdW-DF2": {"bonded": "C to 1 Cu; O to 1 Cu; O to 3 Cu", "bonds_to_the_slab_Å": {"C1–Cu(s)": [2.22], "O5–Cu(s)": [2.04], "O9–Cu(s)": [1.99, 2.11, 2.11]}, "own_bonds_Å": {"C1–H2": 1.09, "C1–H3": 1.09, "C1–C4": 1.39, "C4–O5": 1.31, "C4–C6": 1.52, "C6–H7": 1.1, "C6–H8": 1.1, "C6–O9": 1.43}, "bader_charge_e": -1.08, "bader_charges_e": {"C1": -0.16, "H2": 0.04, "H3": 0.04, "C4": 0.63, "O5": -1.12, "C6": 0.49, "H7": 0.04, "H8": 0.02, "O9": -1.06}, "work_function_eV": {"clean": 5.02, "with_it": 4.45}, "d_band_centre_of_the_bonded_atoms_when_clean_eV": -2.44, "largest_move_of_a_slab_atom_Å": 0.19, "wavenumbers_cm-1": "82 99 112 214 232 233 312 340 400 520 658 731 810 845 938 955 998 1174 1250 1289 1352 1422 1469 2918 2972 3010 3116", "poses_and_their_eV_above_it_on_the_structures_mesh": [["C to 1 Cu; O to 1 Cu; O to 3 Cu", 0.0], ["C to 1 Cu; O to 1 Cu; O to 3 Cu", 0.06], ["C to 1 Cu (×2); O to 1 Cu; O to 2 Cu", 0.13], ["C to 1 Cu; O to 2 Cu; O to 3 Cu", 0.14]], "structure_Å": "C1 0.00 0.00 2.30; H2 0.62 0.90 2.30; H3 -0.97 0.07 2.80; C4 0.63 -1.24 2.23; O5 1.84 -1.41 1.75; C6 -0.08 -2.53 2.59; H7 0.56 -3.11 3.28; H8 -1.06 -2.33 3.06; O9 -0.28 -3.27 1.38; Cu(s) -0.27 -0.34 0.13; Cu(s) 2.43 -0.41 0.07; Cu(s) -0.16 -4.93 0.08; Cu(s) -1.54 -2.60 -0.01; Cu(s) 1.20 -2.69 -0.01"}, "run_times": ["a search for a fragment's poses with the learned potential PET-MAD (73 atoms): 492 s on 16 vCPUs (Intel Xeon).", "relaxations with a learned potential, and not DFT (73 atoms): 32 s on one shared H100.", "rev-vdW-DF2 relaxation of a slab, 6 runs (64 to 73 atoms): 33 to 225 s each on 16 vCPUs (AMD EPYC, Intel Xeon).", "rev-vdW-DF2 single point on a slab, with a search for lower electronic states, 3 runs (64 to 73 atoms): 61 to 755 s each on 16 vCPUs (AMD EPYC, Intel Xeon).", "r²SCAN+rVV10 single point on a slab, with a search for lower electronic states, 2 runs (64 to 73 atoms): 156 to 302 s each on 16 vCPUs (AMD EPYC, Intel Xeon).", "optB88-vdW single point on a slab, with a search for lower electronic states, 2 runs (64 to 73 atoms): 51 to 80 s each on 16 vCPUs (AMD EPYC).", "RPBE single point on a slab, with a search for lower electronic states, 2 runs (64 to 73 atoms): 42 to 44 s each on 16 vCPUs (AMD EPYC).", "rev-vdW-DF2 force constants of an adsorbate by finite differences in the DFT code, 2 runs (73 atoms): 398 to 429 s each on 16 vCPUs (AMD EPYC, Intel Xeon)."]}